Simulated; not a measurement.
{"formula": "PrScO3", "space_group": "Pnma", "property": "relaxed structure and ground state", "method": {"name": "HSEsol", "program": "our DFT code", "in_general": "The crystal is relaxed with density functional theory in our DFT code, a plane-wave PAW code, using HSEsol, a hybrid of PBEsol with a quarter of exact exchange at short range, with spin. DFT starts from a learned potential's guess (PET-MAD or PET-OMat) where that lies near the starting structure, and from the starting structure too where the guess goes far. A few collinear magnetic orders are tried wherever a moment survives, and the relaxation keeps the starting symmetry unless such an order lowers it. All this is at 0 K, for perfectly ordered crystals, without zero-point energy, spin–orbit coupling, a Hubbard U or long-range dispersion forces. Here r²SCAN relaxes each crystal first and searches its magnetic orders. HSEsol then relaxes it again on a coarser k-mesh, and its energy is corrected to the usual mesh by the change that r²SCAN shows between the two. In HSE06, where we tested it, that leaves an error of about 2 meV per atom in an insulator, and up to 20 in a metal. Where both functionals give a crystal no moments and a gap of over 0.15 eV, and r²SCAN shows that the coarser mesh displaces its structure, that is corrected in the same way.", "caveats": ["Holding 4f in the core can leave false steps in formation energy against La and Lu, which keep it in the valence. We haven't measured them in HSEsol. A frozen 4f shell overstates the lanthanides' contraction. In our r²SCAN tests against measured cells, insulators' volumes were typically 2% too large with Pr or Nd and 1 to 2% too small with Dy to Tm, against 0.5% too large with Y, La or Lu.", "HSEsol keeps HSE06's screening length, which HSE06's authors chose partly by its agreement with 13 solids' measured band gaps, and this crystal may have been among them.", "Our PAW files hold the 4f electrons of Pr in the core, as those of a trivalent ion, so its 4f moments and levels are left out unless a method treats that shell by name."]}, "notes": ["Pr is calculated as trivalent, with its 4f electrons held in the core, so their moment and levels are left out. Its PAW file is pslibrary's, regenerated by Quantum ESPRESSO 7.5's atomic code with an added f projector that was set by agreement with VASP.", "Holding 4f in the core can leave false steps in formation energy against La and Lu, which keep it in the valence. We haven't measured them in HSEsol. A frozen 4f shell overstates the lanthanides' contraction. In our r²SCAN tests against measured cells, insulators' volumes were typically 2% too large with Pr or Nd and 1 to 2% too small with Dy to Tm, against 0.5% too large with Y, La or Lu."], "values": {"volume_Å3_per_atom": 12.78, "density_g_per_cm3": 6.08, "formation_energy_eV_per_atom": -3.709, "band_gap_eV": 6.1, "least_direct_gap_eV": 6.1, "magnetic_order_without_4f_moments": "none"}, "structure": {"cell": {"a": 5.759, "b": 7.972, "c": 5.567}, "sites": [["Pr", "4c", 0.0538, 0.25, 0.4854], ["Sc", "4a", 0, 0, 0], ["O", "4c", 0.4634, 0.25, 0.603], ["O", "8d", 0.2027, 0.5548, 0.7021]], "relaxed_in": "HSEsol", "starting_structure": "a measured one from the Crystallography Open Database", "before_relaxation": {"space_group": "Pnma", "cell": {"a": 5.78, "b": 8.025, "c": 5.608}, "sites": [["Pr", "4c", 0.0507, 0.25, 0.4879], ["Sc", "4a", 0, 0, 0], ["O", "4c", 0.4605, 0.25, 0.6052], ["O", "8d", 0.1992, 0.5555, 0.6977]]}}, "measured": ["Measured at 298 K: a = 5.780 Å, b = 8.025 Å and c = 5.608 Å (Gesing et al., Zeitschrift für Kristallographie - New Crystal Structures 224, 365, 2009; COD 8103032). The relaxed volume is 1.7% smaller. In the measured cell, the relaxed fractional coordinates put every atom within 0.04 Å of its measured place."], "notes_on_the_results": {"notes": ["Relaxed PrScO₃: space group Pnma, 20 atoms in the primitive cell, 12.78 Å³ per atom, 6.08 g/cm³", "Neighbours: Pr has 8 O at 2.35 to 2.85 Å [1 more O at 3.32 Å]. Sc has 6 O (4 at 2.08 and 2 at 2.09 Å) [ScO₆ octahedron]. O1 has 2 Sc at 2.08 Å (146° apart) and 2 Pr at 2.35 and 2.45 Å. O2 has 2 Sc at 2.08 and 2.09 Å (148° apart) and 3 Pr (1 at 2.39, 1 at 2.62 and 1 at 2.85 Å). The shortest Pr–Sc distance is 3.25 Å, Pr–Pr 3.89 Å and Sc–Sc 3.99 Å.", "Formation energy: −3.709 eV per atom, from double hcp Pr (space group P6_3/mmc), hcp Sc (space group P6_3/mmc, ferromagnetic in the lowest state that our search found in HSEsol, unlike the real metal) and O₂ molecules.", "Magnetism: no moments. Pr's 4f moment is left out, since its 4f electrons are held in the core.", "r²SCAN had relaxed the crystal to 13.15 Å³ per atom.", "Band gap (HSEsol): 6.10 eV, direct, at Γ. On this structure r²SCAN's gap is 4.95 eV, and direct."]}, "run_times": {"this_calculation": ["Our DFT code, r²SCAN single point, 4 runs (20 atoms): from 10 s (18 k-points) to 27 s (150 k-points) on 4 vCPUs (Intel Xeon), summing to 83 s.", "Our DFT code, r²SCAN relaxation (20 atoms, 36 k-points, 6 steps): 22 s on 4 vCPUs (Intel Xeon).", "Our DFT code, HSEsol relaxation (20 atoms, 18 k-points, 6 steps): 2.1 min on 16 vCPUs (AMD EPYC).", "Our DFT code, r²SCAN single point with band energies (20 atoms, 36 k-points, bands at 72 k-points): 7 s on 16 vCPUs (AMD EPYC).", "Our DFT code, r²SCAN single point with band energies, 2 runs (20 atoms, 36 k-points): 13 s (bands at 10 k-points) and 15 s (bands at 14 k-points) on 4 vCPUs (Intel Xeon).", "Our DFT code, HSEsol single point with band energies (20 atoms, 24 k-points, bands at 3 k-points): 54 s on 16 vCPUs (AMD EPYC).", "Together these used 60 vCPU-minutes."]}}